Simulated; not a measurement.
{"material": "amorphous La₂Hf₂O₇", "defect": "interstitial H", "method": "These results are calculated by density functional theory, in the hybrid HSE06 unless a key names another functional. The film is modelled by 6 periodic cells, with no surface, which were chosen from 8 for a low energy and a wide gap. First the learned potential PET-MAD-S 1.6 quenched them from the melt at about 80 K/ps, with springs to keep hot anions from pairing. r²SCAN then aged each by keeping whichever of over 100 local disturbances lowered it, and r²SCAN+rVV10 relaxed it to zero stress. Plain r²SCAN then relaxed its atoms once more. Each site is a random hollow of a cell. The film only relaxes about the defect, and isn't melted or annealed with it, so an impurity that was there during growth may be bonded otherwise. The search can move the defect by a bond or more, and to another place at each charge. Our plane-wave PAW DFT code relaxed each charge at fixed volume and spin, first in r²SCAN (500 eV) from distorted starts and from the neighbouring charges' structures, and then in HSE06 (450 eV) from the best of those, at Γ. Spin–orbit coupling and zero-point motion are left out. Charged cells have Kumagai and Oba's correction, and vertical levels that of Gake et al., both in our own code, with the film's dielectric constants from perturbation theory in r²SCAN, at Γ in one to three of its cells.", "known_error": "In our tests, mostly on vacancies, H and main-group guests in oxides and nitrides, a site's thermodynamic level in HSE06 moved by 0.05 eV in VASP at the same structures (root mean square), by 0.2 in a cell four times as large, and by 0.2 with 60% more starts, which moved a mean of six sites by 0.1. Most hardly moved, and a few by 1 eV or more. Those starts moved HSE06's vertical levels by 0.4 eV, and formation energies in both HSE06 and r²SCAN by 0.2, apart from two sites in Si₃N₄. Where we compared them, HSE06's gaps of such cells lay from about 1.5 eV under measured ones (SiO₂ and AlN) to about 1 over (Nb₂O₅), so whether a level near an edge is in a real film's gap isn't settled.", "check_against_measurements": "In HSE06, eleven vertical levels in amorphous oxides were 0.9 eV from measured absorption, photoemission and detrapping energies (root mean square), which misses our bar of 0.6, though an absorption also has the attraction that these leave out. The error in a change was 1.2 eV, against 2.1 for predicting none. HSE06's thermodynamic levels in two silicate glasses failed against redox potentials in melts: under 80% of pairs were in order, and changes were worse than predicting none. A melt compensates each charge and these cells don't, and the errors follow the defect's charge, by about 1 eV for each unit.", "definitions": "A level is the Fermi level at which two relaxed charges are equal in energy, whatever barrier lies between them. A vertical level keeps the atoms of its first charge, and has no attraction between electron and hole. Each method's edges are its own highest filled and lowest empty levels of the same cell with nothing added. They can be tail states, and they and the film's own traps can lie on the miscoordinated atoms that a fast quench leaves. U is the level at which a charge gains an electron less that at which it loses one. It is given only at sites where every carrier is on or beside the defect, so its mean needn't be the difference of the mean levels. A carrier counts as spread if under about half of it lies in a sphere of 15 atoms' volume. So small a cell can't hold a shallow, hydrogen-like state. A state with no unpaired electron is spin-restricted. Each method has its own state of each charge, which is the lowest that it found, except that one with a spread carrier has to be 0.7 eV lower to count, and one with a carrier trapped elsewhere 0.5 eV. Charges that weren't tried can be lower, as the film itself can trap further carriers. A bond is any contact within 0.45 Å of the covalent radii's sum that no third atom bridges at over 80°. Formation energies have the Fermi level at the method's own valence edge, and exchange atoms with H₂ molecules. They leave out what the glass itself gained, where undoing the defect shows a gain. An atom's spin or share is that in its Voronoi cell.", "charges_tried": ["+1", "0", "−1"], "site": "5 of 6", "place_angstrom": [0.79, 2.92, 11.77], "the_host_cells_atoms_by_number_of_bonds_in_r2scan": {"Hf": {"5": 2, "6": 14, "7": 4}, "La": {"5": 2, "6": 7, "7": 5, "8": 5, "9": 1}, "O": {"3": 24, "4": 44, "5": 2}}, "structure_before_relaxing_made_from_the_r2scan_host": {"lattice_angstrom": [[11.899, -0.365, -0.231], [-0.368, 11.691, 0.046], [-0.236, 0.042, 11.936]], "positions_angstrom": {"Hf1": [4.36, 4.83, 10.42], "Hf2": [-0.36, 4.42, 7.81], "Hf3": [10.73, 1.44, 4.86], "Hf4": [8.72, 1.17, 11.61], "Hf5": [6.65, 6.74, 0.29], "Hf6": [11.74, 10.72, 6.38], "Hf7": [5.4, 2.03, 7.09], "Hf8": [2.79, 7.73, 11.57], "Hf9": [5.61, 8.45, 5.95], "Hf10": [6.0, 10.25, 0.56], "Hf11": [6.5, 5.55, 7.18], "Hf12": [2.76, 11.02, 0.64], "Hf13": [8.7, 8.66, 7.18], "Hf14": [7.12, 3.21, 9.58], "Hf15": [0.74, 11.74, 2.92], "Hf16": [0.23, 8.79, 0.29], "Hf17": [10.09, 6.16, 1.78], "Hf18": [4.62, 1.49, 10.52], "Hf19": [5.5, 7.94, 9.35], "Hf20": [1.85, 5.92, 2.36], "La21": [-0.14, 8.06, 8.84], "La22": [0.71, 4.79, 11.11], "La23": [3.4, 2.8, 1.83], "La24": [7.31, 3.71, 1.19], "La25": [11.99, 7.3, 4.8], "La26": [2.93, 6.33, 7.58], "La27": [9.12, 5.72, 10.31], "La28": [10.98, 2.93, 1.85], "La29": [7.02, 1.03, 3.57], "La30": [3.44, -0.05, 5.24], "La31": [1.87, 1.81, 8.21], "La32": [3.19, 10.28, 8.99], "La33": [7.8, 8.74, 3.3], "La34": [9.36, 0.71, 7.9], "La35": [5.45, 5.25, 4.05], "La36": [9.36, 4.45, 4.96], "La37": [8.66, 9.44, 10.55], "La38": [0.07, 0.48, 10.92], "La39": [1.88, 3.38, 5.0], "La40": [3.7, 8.69, 3.12], "O41": [1.29, 7.78, 7.06], "O42": [9.64, 0.12, 10.1], "O43": [6.62, 1.69, 10.95], "O44": [0.68, 1.42, 6.04], "O45": [7.0, 8.5, 1.05], "O46": [8.78, 3.09, 10.68], "O47": [7.85, 4.75, 8.45], "O48": [10.32, 2.72, 6.73], "O49": [5.09, 5.92, 8.73], "O50": [0.65, 10.6, 4.66], "O51": [2.71, 0.61, 10.42], "O52": [10.71, 8.88, 6.57], "O53": [8.85, 2.06, 4.51], "O54": [3.42, 2.11, 6.47], "O55": [6.28, 10.62, 2.55], "O56": [11.52, 3.2, 4.21], "O57": [5.49, 9.63, 10.47], "O58": [7.5, 9.18, 5.56], "O59": [4.84, 6.54, 6.11], "O60": [4.14, 9.15, 0.79], "O61": [2.59, 5.08, 9.62], "O62": [9.22, 4.46, 2.61], "O63": [2.23, 7.07, 4.05], "O64": [4.69, 6.82, 11.15], "O65": [7.81, 10.96, 0.09], "O66": [1.83, 11.06, 7.26], "O67": [4.22, 9.64, 5.16], "O68": [-0.05, 6.1, 2.98], "O69": [11.06, 9.44, 10.42], "O70": [7.27, 1.94, 8.03], "O71": [8.5, 1.77, 1.54], "O72": [8.41, 5.88, 0.6], "O73": [2.38, 1.5, 3.67], "O74": [8.27, 10.13, 8.27], "O75": [9.85, 11.44, 5.93], "O76": [7.48, 5.72, 5.44], "O77": [6.91, 7.59, 7.59], "O78": [1.32, 3.99, 1.63], "O79": [6.42, 4.71, 10.98], "O80": [11.2, 5.35, 9.08], "O81": [2.66, 5.85, 12.44], "O82": [10.92, 1.37, 0.15], "O83": [5.02, 3.19, 9.2], "O84": [7.24, 7.44, 10.39], "O85": [5.66, 3.89, 6.37], "O86": [4.77, 9.0, 7.75], "O87": [11.01, 5.53, 6.2], "O88": [10.32, 7.76, 0.46], "O89": [5.79, 7.75, 3.93], "O90": [1.85, 9.72, 11.23], "O91": [11.32, 0.68, 3.07], "O92": [0.34, 10.52, 1.32], "O93": [1.78, 7.91, 1.48], "O94": [3.21, 4.65, 3.4], "O95": [5.77, 2.87, 2.82], "O96": [1.49, 4.3, 7.12], "O97": [9.46, 7.66, 8.78], "O98": [2.02, 0.97, 1.05], "O99": [0.25, 3.07, 9.37], "O100": [-0.05, 0.22, 8.43], "O101": [5.94, 5.64, 1.81], "O102": [0.79, 7.34, 10.96], "O103": [4.95, 0.15, 0.26], "O104": [3.96, 3.14, 11.55], "O105": [9.7, 7.32, 3.42], "O106": [10.92, 4.94, 0.22], "O107": [3.21, 7.97, 9.54], "O108": [2.75, 10.79, 2.68], "O109": [4.66, 0.71, 8.61], "O110": [5.71, 0.85, 5.55], "H111": [0.79, 2.92, 11.77]}}, "gap_in_hse06_ev": 5.45, "gap_in_r2scan_ev": 4.37, "levels": [{"charges": "+1/0", "above_valence_edge_in_hse06_ev": 5.17, "below_conduction_edge_in_hse06_ev": 0.28, "above_valence_edge_in_r2scan_ev": 4.42}, {"charges": "0/−1", "above_valence_edge_in_hse06_ev": 2.44, "below_conduction_edge_in_hse06_ev": 3.01, "above_valence_edge_in_r2scan_ev": 1.52}, {"charges": "+1/−1", "above_valence_edge_in_hse06_ev": 3.81, "below_conduction_edge_in_hse06_ev": 1.64, "above_valence_edge_in_r2scan_ev": 2.97}], "vertical_levels": [{"from_charge": "0", "to_charge": "+1", "above_valence_edge_in_hse06_ev": 3.47, "below_conduction_edge_in_hse06_ev": 1.98}, {"from_charge": "−1", "to_charge": "0", "above_valence_edge_in_hse06_ev": 0.41, "below_conduction_edge_in_hse06_ev": 5.04}], "u_by_charge_in_hse06_ev": {"0": -2.73}, "states_in_hse06": [{"charge": "+1", "unpaired_electrons": 0, "carriers": "on or beside the defect", "lowest_of_the_charges_tried_at_fermi_levels": "below 3.81 eV", "formation_energy_in_hse06_ev": -3.46, "formation_energy_in_r2scan_ev": -2.64, "correction_included_in_hse06_ev": 0.07, "bonds_of_the_added_H": "O at 0.98 Å", "other_minima": [{"uncorrected_energy_over_this_in_hse06_ev": 0.13, "unpaired_electrons": 0}], "unpaired_electrons_tried_in_either_method": [0], "starts": {"HSE06": 3, "r²SCAN": 34}, "largest_force_ev_per_angstrom": 0.006, "relaxed_positions_of_atoms_that_moved_over_0.15_angstrom": {"Hf2": [-0.48, 4.59, 7.65], "Hf12": [2.82, 10.93, 0.8], "La22": [0.74, 4.94, 11.15], "La36": [9.25, 4.41, 4.84], "O41": [1.2, 7.58, 7.05], "O42": [9.76, 0.01, 10.12], "O46": [9.02, 2.82, 10.22], "O51": [2.68, 0.86, 10.24], "O61": [2.64, 4.93, 9.64], "O71": [8.61, 1.87, 1.42], "O79": [6.54, 4.67, 10.88], "O87": [10.87, 5.56, 6.07], "O99": [-0.04, 3.08, 9.52], "O104": [4.16, 3.16, 11.63], "O109": [4.81, 0.64, 8.64], "H111": [-0.93, 3.02, 9.91]}}, {"charge": "0", "unpaired_electrons": 1, "carriers": "on or beside the defect", "formation_energy_in_hse06_ev": 1.72, "formation_energy_in_r2scan_ev": 1.79, "bonds_of_the_added_H": "O at 1.00 Å", "atoms_with_most_spin": [{"atom": "H111", "spin": 0.34}, {"atom": "Hf2", "spin": 0.17, "from_the_added_atom_angstrom": 2.7, "bonds": "O at 1.96, O at 1.98, O at 2.00, O at 2.01 Å"}], "other_minima": [{"uncorrected_energy_over_this_in_hse06_ev": -0.48, "unpaired_electrons": 1, "carriers": "some trapped elsewhere in the film"}], "unpaired_electrons_tried_in_either_method": [1], "starts": {"HSE06": 2, "r²SCAN": 29}, "largest_force_ev_per_angstrom": 0.037, "relaxed_positions_of_atoms_that_moved_over_0.15_angstrom": {"Hf2": [-0.54, 4.6, 7.58], "La22": [0.8, 4.91, 11.16], "La36": [9.24, 4.4, 4.79], "O41": [1.19, 7.58, 7.04], "O48": [10.23, 2.79, 6.52], "O51": [2.78, 0.51, 10.52], "O71": [8.33, 1.7, 1.53], "O82": [10.83, 1.22, 0.3], "O87": [10.8, 5.61, 6.04], "O96": [1.34, 4.23, 7.19], "O99": [0.6, 2.68, 10.16], "H111": [-0.25, 2.85, 9.65]}}, {"charge": "−1", "unpaired_electrons": 0, "lowest_of_the_charges_tried_at_fermi_levels": "above 3.81 eV", "formation_energy_in_hse06_ev": 4.16, "formation_energy_in_r2scan_ev": 3.31, "correction_included_in_hse06_ev": 0.07, "bonds_of_the_added_H": "La at 2.39, La at 2.46, La at 2.54 Å", "other_minima": [{"uncorrected_energy_over_this_in_hse06_ev": 0.18, "unpaired_electrons": 0}, {"uncorrected_energy_over_this_in_hse06_ev": 0.27, "unpaired_electrons": 0}], "unpaired_electrons_tried_in_either_method": [0], "starts": {"HSE06": 3, "r²SCAN": 25}, "largest_force_ev_per_angstrom": 0.024, "relaxed_positions_of_atoms_that_moved_over_0.15_angstrom": {"Hf2": [-0.47, 4.57, 7.62], "Hf12": [2.95, 10.97, 0.66], "Hf18": [4.76, 1.45, 10.56], "La22": [0.62, 4.7, 11.0], "La23": [3.26, 2.79, 1.71], "La31": [1.76, 2.03, 8.35], "La34": [9.58, 0.92, 8.05], "La36": [9.23, 4.43, 4.84], "La38": [0.18, 0.49, 11.09], "O41": [1.2, 7.63, 7.04], "O42": [9.79, 0.07, 10.17], "O46": [8.93, 2.93, 10.36], "O48": [10.18, 2.85, 6.55], "O51": [2.99, 0.39, 10.6], "O53": [8.86, 2.04, 4.33], "O55": [6.45, 10.63, 2.57], "O61": [2.62, 4.87, 9.56], "O75": [9.87, 11.56, 6.06], "O80": [11.18, 5.45, 8.95], "O87": [10.82, 5.63, 5.99], "O88": [10.32, 7.66, 0.28], "O92": [0.12, 10.43, 1.44], "O98": [2.03, 0.81, 1.09], "O99": [-0.12, 3.15, 9.04], "O100": [0.07, 0.3, 8.51], "O103": [5.13, 0.17, 0.41], "O104": [4.27, 3.13, 11.67], "H111": [1.55, 2.51, 10.83]}}]}